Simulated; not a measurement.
{"formula": "NaTlGa2Te4", "space_group": "I422", "property": "effective masses", "method": {"name": "r²SCAN+rVV10 without spin–orbit coupling or phonons, as the bare bands' conductivity masses, averaged over each edge's carriers at 300 K", "program": "The DFT code and BoltzTraP2 26.3.1", "known_error": "Without spin–orbit coupling, masses in compounds of Tl, Pb, Bi, Po or At can be far off, and in our tests on two lead chalcogenides were about four times the measured ones or more."}, "notes": ["A carrier's mass is the harmonic mean over directions.", "The distance to the next band is the least at one k-point, among the states within 0.1 eV of the edge.", "Spin–orbit coupling on its heavy atoms can change the masses markedly.", "Coordinates of k are in the reciprocal axes of the conventional cell.", "The remaining notes are on the crystal's structure and ground state.", "The gap in r²SCAN+rVV10 is typically 20 to 30% too narrow, by our tests.", "With spin–orbit coupling a gap in r²SCAN+rVV10 is usually too narrow, so it needn't be nearer the real one than the gap without."], "values": {"electron_mass_mₑ": 0.24, "electron_masses_by_direction_mₑ": {"in the ab plane": 0.32, "along c": 0.15}, "electron_density_of_states_mass_mₑ": 0.64, "effective_density_of_conduction_states_at_300_K_per_cm3": 1.3e+19, "conduction_bottom_at": "near k = (0.5, 0.5, 0.26)", "distance_to_the_next_conduction_band_eV": 1.35, "hole_mass_mₑ": 0.65, "hole_masses_by_direction_mₑ": {"in the ab plane": 0.53, "along c": 1.2}, "hole_density_of_states_mass_mₑ": 1.7, "effective_density_of_valence_states_at_300_K_per_cm3": 5.4e+19, "valence_top_at": "near k = (0.28, 0.28, 0)", "distance_to_the_next_valence_band_eV": 0.22}, "structure": {"cell": {"a": 8.304, "c": 6.831}, "sites": [["Na", "2a", 0, 0, 0], ["Tl", "2b", 0, 0, 0.5], ["Ga", "4c", 0, 0.5, 0], ["Te", "8j", 0.3276, 0.8276, 0.25]], "relaxed_in": "r²SCAN+rVV10", "starting_structure": "a calculated one from the Open Quantum Materials Database"}, "ground_state": {"method": "r²SCAN+rVV10", "program": "dft", "energy_above_hull_meV_per_atom": 0, "magnetic_order": "none"}, "run_times": {"this_property": ["r²SCAN+rVV10 single point with band energies, 2 runs (8 atoms, 45 k-points): 12 s (bands at 2 k-points) and 24 s (bands at 30 k-points) on 4 vCPUs (Intel Xeon).", "r²SCAN+rVV10 single point with band energies, 5 runs (8 atoms, 45 k-points): from 26 s (bands at 173 k-points) to 66 s (bands at 320 k-points) on 16 vCPUs (Intel Xeon), summing to 3.6 min.", "BoltzTraP2, band interpolation and Boltzmann transport (8 atoms, 5 bands, 668 irreducible k-points): 15 s on 4 vCPUs (Intel Xeon).", "Together these used 61 vCPU-minutes."]}}